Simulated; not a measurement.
{"formula": "Cu2V2O7", "space_group": "P-1", "property": "effective masses", "method": {"name": "r²SCAN without spin–orbit coupling or phonons, as the bare bands' conductivity masses, averaged over each edge's carriers at 300 K", "program": "The DFT code and BoltzTraP2 26.3.1"}, "notes": ["A carrier's mass is the harmonic mean over directions.", "The distance to the next band is the least at one k-point, among the states within 0.1 eV of the edge.", "The moments are held in their order, which a real crystal may have lost at 300 K. Another order, even of nearly the same energy, can halve or double a heavy mass.", "Values are capped at 50 mₑ. A heavier mass is only rough, and the interpolation's noise can make it far too light.", "Coordinates of k are in the reciprocal axes of the conventional cell.", "The remaining notes are on the crystal's structure and ground state.", "A real form can lie above another if it is made at high pressure or temperature. DFT can also misrank two forms, as r²SCAN puts rutile above anatase, and hcp Co above bcc.", "r²SCAN can choose the wrong magnetic order, or give one to a crystal that really has none."], "caution": "Some of these results are doubtful; see the notes after them.", "values": {"electron_mass_mₑ": 12, "electron_masses_by_direction_mₑ": {"at 13° from the normal to the bc plane": 5.2, "at 8° from b": 25, "normal to the ab plane": "over 50"}, "electron_density_of_states_mass_mₑ": 9.3, "effective_density_of_conduction_states_at_300_K_per_cm3": 7.1e+20, "conduction_bottom_at": "zone-boundary point k = (0, 0.5, −0.5)", "distance_to_the_next_conduction_band_of_its_spin_eV": 0.14, "hole_mass_mₑ": 4.4, "hole_masses_by_direction_mₑ": {"at 37° from the normal to the ac plane": 2.5, "at 44° from the normal to the bc plane": 4.0, "at 47° from the normal to the bc plane": 36}, "hole_density_of_states_mass_mₑ": 5.9, "effective_density_of_valence_states_at_300_K_per_cm3": 3.6e+20, "valence_top_at": "zone-boundary point k = (0.5, 0, −0.5)", "distance_to_the_next_valence_band_of_its_spin_eV": 0.07}, "structure": {"cell": {"a": 5.049, "b": 5.82, "c": 9.4, "alpha": 99.45, "beta": 97.52, "gamma": 97.27}, "sites": [["Cu", "2i", 0.2181, 0.3506, 0.4956], ["Cu", "2i", 0.2319, 0.3517, 0.9882], ["V", "2i", 0.2118, 0.7631, 0.802], ["V", "2i", 0.3345, 0.8316, 0.2818], ["O", "2i", 0.0558, 0.1891, 0.1187], ["O", "2i", 0.0846, 0.6787, 0.1498], ["O", "2i", 0.1142, 0.6201, 0.6221], ["O", "2i", 0.2287, 0.0444, 0.3914], ["O", "2i", 0.3991, 0.0435, 0.8086], ["O", "2i", 0.4102, 0.5989, 0.8964], ["O", "2i", 0.4533, 0.6351, 0.38]], "relaxed_in": "r²SCAN", "starting_structure": "a measured one from the Crystallography Open Database"}, "ground_state": {"method": "r²SCAN", "program": "dft", "energy_above_hull_meV_per_atom": 6, "magnetic_order": "antiferromagnetic"}, "notes_on_the_results": {"notes": ["Electrons, whose edge lies at the zone-boundary point k = (0, 0.5, −0.5): 5.25 mₑ at 13° from the normal to the bc plane, 25.2 at 8° from b and 57 normal to the ab plane, with a harmonic mean of 12.1. Their density-of-states mass, with all bands and valleys, is 9.27 mₑ. At the edge's own wavevector, the next band of its spin lies 0.35 eV higher. Among the states within 0.1 eV of the edge, that vertical distance falls to about 0.14 eV.", "The gap of these bands, 1.27 eV, is well under HSE06's, 3.40, but HSE06 can overstate the gaps of such compounds, so either may be the nearer.", "The remaining notes are on the crystal's structure and ground state.", "The crystal lies 6 meV per atom above another structure of this formula, a measured one (COD 9009357) in space group C2/c.", "Without a U, the gap in r²SCAN of a compound with moments on an open d shell can be several times too narrow."], "on_the_method": {"known_error": "We have no test on magnets or on bands as narrow as its electrons' and holes', whose masses depend strongly on the functional, and whose real carriers often hop as small polarons."}}, "run_times": {"this_property": ["r²SCAN single point with band energies, 4 runs (22 atoms, 160 k-points, spin-polarised): from 1.9 min (bands at 109 k-points) to 4.2 min (bands at 305 k-points) on 16 vCPUs, summing to 11 min.", "BoltzTraP2, band interpolation and Boltzmann transport (22 atoms, 14 bands, 374 irreducible k-points): 6 s on 4 vCPUs (Intel Xeon).", "Together these used 3.0 vCPU-hours."]}}